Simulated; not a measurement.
{"formula": "Sr2PdCu3Sn4", "space_group": "P-4m2", "property": "plasma frequency and Fermi velocity", "method": {"name": "r²SCAN", "program": "The DFT code and BoltzTraP2 26.3.1", "known_error": "In our tests on 28 metals, its plasma frequencies missed the measured ones by 13% in the median and were mostly too high, most of all in the magnets Fe and FeSn, at 1.7 and 2.6 times the measured."}, "notes": ["BoltzTraP2 interpolated the bands from 1470 irreducible k-points. The sums over the Fermi surface are at 300 K, without spin–orbit coupling. The plasma frequency is Drude's, unscreened. All electrons are taken to have one mean free path λ, which isn't calculated. Correlations that make electrons heavier are left out."], "structure": {"cell": {"a": 4.573, "c": 10.736}, "sites": [["Sr", "2g", 0, 0.5, 0.2422], ["Pd", "1a", 0, 0, 0], ["Cu", "1b", 0.5, 0.5, 0], ["Cu", "2g", 0, 0.5, 0.6326], ["Sn", "1c", 0.5, 0.5, 0.5], ["Sn", "1d", 0, 0, 0.5], ["Sn", "2g", 0, 0.5, 0.8759]], "relaxed_in": "r²SCAN", "starting_structure": "a calculated one from the Alexandria database"}, "values": {"plasma_frequency_eV": 5.12, "rms_fermi_velocity_1e5_m_per_s": 7.38, "resistivity_times_mean_free_path_1e-16_ohm_m2": 14.4, "lowest_plasma_frequency_eV": 3.19, "highest_plasma_frequency_eV": 5.85, "resistivity_times_mean_free_path_along_best_axis_1e-16_ohm_m2": 11.2, "resistivity_times_mean_free_path_along_worst_axis_1e-16_ohm_m2": 33.4}, "ground_state": {"method": "r²SCAN", "program": "dft", "energy_above_hull_meV_per_atom": 31, "magnetic_order": "none"}, "notes_on_the_results": {"notes": ["The plasma frequency is 5.85 eV in the ab plane and 3.19 along c, with a root mean square of 5.12. On their own k-mesh, these sums have 0.41 states per eV and atom at the Fermi level.", "The resistivity times λ is 11.2 × 10⁻¹⁶ Ω m² in the ab plane and 33.4 along c, with a harmonic mean of 14.4."]}, "run_times": {"this_property": ["r²SCAN single point with band energies (10 atoms, 196 k-points, bands at 40 k-points): 31 s on 4 vCPUs (AMD EPYC).", "r²SCAN single point with band energies, 9 runs (10 atoms, 196 k-points): from 15 s (bands at 105 k-points) to 43 s (bands at 320 k-points) on 16 vCPUs, summing to 5.1 min.", "BoltzTraP2, band interpolation and Boltzmann transport, 5 runs (10 atoms): from 6 s (5 bands, 40 irreducible k-points) to 25 s (6 bands, 1,470 irreducible k-points) on 4 vCPUs (AMD EPYC), summing to 58 s.", "Together these used 87 vCPU-minutes."]}}